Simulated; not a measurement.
{"formula": "ErOs2", "space_group": "P6_3/mmc", "property": "optical response and colour of a metal", "method": {"name": "r²SCAN", "program": "our DFT code", "known_error": "In our tests on 21 metals, its reflectance near 633 nm missed the measured one by 4 percentage points in the median, but by 19 to 28 in copper, TiN and AuAl₂, and in an earlier test by 38 in VN."}, "notes": ["The spectrum is that of independent particles, without local fields or spin–orbit coupling. The free electrons' damping isn't calculated, but taken as 0.1 eV. The transitions between bands are smeared by 0.1 eV, and their lifetimes, which would smooth peaks and dips, are left out.", "A reflectance is a flat surface's at normal incidence, and the colour is that of its mirror reflection in daylight. They and ε are means over polarisations. The film is free-standing and has that mean ε, and the sunlight is AM1.5G. The sphere is far smaller than the wavelength, and a value for a range is a mean over photon energy. The dip is the lowest clear local minimum from 390 to 750 nm, and its place is only rough.", "The 4f electrons of Er are held in the core, so every transition from or to them is missing.", "The lowest plasmon is taken as the first energy at which ε₁ rises through zero with an ε₂ under 2, or under 5 if that zero is sharp. The strongest peak of energy loss can lie far higher. Over 8 eV ε₁ often grazes zero, so the plasmon can be many eV wide, and another zero could have counted. Its energy hasn't been tested against measurement.", "The remaining notes are on the crystal's structure and ground state.", "Er is calculated as trivalent, with its 4f electrons held in the core, so their moment and levels are left out. Its PAW file is pslibrary's, regenerated with an added f projector that was set by agreement with VASP.", "The ground state's values with spin–orbit coupling are our DFT code's without it, plus the changes that VASP finds in r²SCAN, since our DFT code can't add it with our PAW files that hold 4f electrons in the core."], "values": {"unscreened_plasma_energy_of_free_electrons_eV": 4.06, "least_unscreened_plasma_energy_over_polarisations_eV": 3.63, "polarisation_of_plasmon_and_onset": "along c", "lowest_plasmon_eV": 8.87, "interband_onset_eV": null, "reflectance_percent": {"450 nm": 57, "550 nm": 62, "633 nm": 63, "650 nm": 63}, "permittivity_at_633_nm": {"ε1": -1.8, "ε2": 35}, "dip_in_reflectance": {"wavelength_nm": 480, "reflectance_percent": 56}, "interband_ε2": {"0.5 eV": 82, "0.75 eV": 60, "1 eV": 46, "1.25 eV": 34, "1.5 eV": 36, "2 eV": 35, "3 eV": 21, "5 eV": 10}, "plasmonic_quality_−ε1/ε2_at_633_nm": 0.05, "colour_CIELAB": {"L*": 83, "a*": 1, "b*": 5, "C*": 5}, "sunlight_absorbed_by_an_opaque_piece_percent": 37, "daylight_through_a_10_nm_film_percent": 15, "width_of_hyperbolic_range_eV": 0.0, "absorption_of_a_small_sphere_in_water_um2_per_um3": {"400 to 700 nm": 11, "700 to 1350 nm": 3.7}, "mean_interband_ε2_from_800_to_2500_nm": 49}, "structure": {"cell": {"a": 5.255, "c": 8.803}, "sites": [["Er", "4f", "1/3", "2/3", 0.0657], ["Os", "2a", 0, 0, 0], ["Os", "6h", 0.8281, 0.6562, 0.25]], "relaxed_in": "r²SCAN", "starting_structure": "a calculated one from the Materials Project"}, "ground_state": {"method": "r²SCAN", "program": "our DFT code", "energy_above_hull_meV_per_atom": 0, "magnetic_order_without_4f_moments": "none"}, "notes_on_the_results": {"notes": ["The free electrons' plasma energy is 4.06 eV (3.6 across c and 4.8 along c). The plasmon is given for light polarised along c, where the crystal conducts best. That polarisation's ε₁ first rises through zero at 1.31 eV, but with an ε₂ of 31 that is too damped to count as a plasmon. The lowest zero that is sharp, or has little loss, is the plasmon at 8.87 eV.", "For light polarised along c, the ε₂ of the transitions between bands is already over 1 at 0.3 eV, the lowest energy that is looked at, so no onset is given. A clear window, in which it stays under 1 just above the plasmon, is looked for only where the plasmon lies under 5 eV.", "At 633 nm, by axis, ε is −3.5 + 37i across c and 1.5 + 31i along c. Depending on the polarisation, it reflects 65% across c and 60% along c, a contrast of 5 points.", "The absorption of a small sphere of it in water has no strong, clear peak between 0.5 and 5 eV, but rises to 51 μm² per μm³ by 5 eV. The sphere's plasmon needs ε₁ near −3.5 and a small ε₂.", "From 3.65 eV to 4.61 eV, ε₁ is negative for one polarisation and positive for another, and that is the widest of several such stretches. But to count as hyperbolic it has to be larger in size than ε₂ in both, and no such range is 0.05 eV wide. Within that stretch it comes nearest at 3.88 eV, where ε is −4.6 + 14i across c and 2.2 + 11i along c."]}, "run_times": {"this_property": ["Our DFT code, r²SCAN single point with independent-particle optics (12 atoms, 320 k-points, 123 empty bands): 23 min on 4 vCPUs (AMD EPYC)."]}}